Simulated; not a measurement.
{"formula": "YCoSn3", "space_group": "I4mm", "property": "optical response and colour of a metal", "method": {"name": "r²SCAN", "program": "dft", "known_error": "In our tests on 21 metals, its reflectance near 633 nm missed the measured one by 4 percentage points in the median, but by 19 to 28 in copper, TiN and AuAl₂, and in an earlier test by 38 in VN."}, "notes": ["The spectrum is that of independent particles, without local fields or spin–orbit coupling. The free electrons' damping isn't calculated, but taken as 0.1 eV. The transitions between bands are smeared by 0.1 eV, and their lifetimes, which would smooth peaks and dips, are left out.", "A reflectance is a flat surface's at normal incidence, and the colour is that of its mirror reflection in daylight. They and ε are means over polarisations. The film is free-standing and has that mean ε, and the sunlight is AM1.5G. The sphere is far smaller than the wavelength, and a value for a range is a mean over photon energy. The dip is the lowest clear local minimum from 390 to 750 nm, and its place is only rough.", "The lowest plasmon is taken as the first energy at which ε₁ rises through zero with an ε₂ under 2, or under 5 if that zero is sharp. The strongest peak of energy loss can lie far higher. Over 8 eV ε₁ often grazes zero, so the plasmon can be many eV wide, and another zero could have counted. Its energy hasn't been tested against measurement.", "The remaining notes are on the crystal's structure and ground state.", "r²SCAN puts the magnetic metals Cr, Fe and Co too low in energy beside many of their compounds, so one that has been made can seem unstable, most of all where that element is among its competing phases. r²SCAN puts grey tin, the reference for Sn, about 0.1 eV per atom too far below white tin, the metal (against the real difference in Mehl et al., arXiv:2010.07168). So a metal's formation energy can be about 0.1 eV too high for each Sn atom, as our fit to measured intermetallics also finds, with a wide scatter. That changes its energy above the hull only where elemental Sn is a competing phase."], "values": {"unscreened_plasma_energy_of_free_electrons_eV": 3.0, "least_unscreened_plasma_energy_over_polarisations_eV": 2.72, "polarisation_of_plasmon_and_onset": "across c", "lowest_plasmon_eV": 13.97, "interband_onset_eV": null, "reflectance_percent": {"450 nm": 50, "550 nm": 56, "633 nm": 57, "650 nm": 57}, "permittivity_at_633_nm": {"ε1": 0.26, "ε2": 25}, "dip_in_reflectance": {"wavelength_nm": 460, "reflectance_percent": 50}, "interband_ε2": {"0.5 eV": 63, "0.75 eV": 33, "1 eV": 31, "1.25 eV": 44, "1.5 eV": 36, "2 eV": 25, "3 eV": 20, "5 eV": 9.4}, "colour_CIELAB": {"L*": 79, "a*": 0, "b*": 4, "C*": 4}, "sunlight_absorbed_by_an_opaque_piece_percent": 41, "daylight_through_a_10_nm_film_percent": 20, "width_of_hyperbolic_range_eV": 0.0, "absorption_of_a_small_sphere_in_water_um2_per_um3": {"400 to 700 nm": 12, "700 to 1350 nm": 3.6}, "mean_interband_ε2_from_800_to_2500_nm": 39}, "structure": {"cell": {"a": 4.636, "c": 10.646}, "sites": [["Y", "2a", 0, 0, 0], ["Co", "2a", 0, 0, 0.3112], ["Sn", "2a", 0, 0, 0.5368], ["Sn", "4b", 0, 0.5, 0.2317]], "relaxed_in": "r²SCAN", "starting_structure": "a guess, made by putting other elements into a known structure and scaling its cell"}, "ground_state": {"method": "r²SCAN", "program": "dft", "energy_above_hull_meV_per_atom": 133, "magnetic_order": "none"}, "notes_on_the_results": {"notes": ["The free electrons' plasma energy is 3.00 eV (3.1 across c and 2.7 along c). The plasmon is given for light polarised across c, where the crystal conducts best. That polarisation's ε₁ first rises through zero at 0.79 eV, but with an ε₂ of 28 that is too damped to count as a plasmon. The lowest zero that is sharp, or has little loss, is the plasmon at 13.97 eV.", "Up to 8 eV, the mean ε₂ of the transitions between bands has local peaks of 67 at 0.4 eV and 43 at 1.3 eV. For light polarised across c, the ε₂ of the transitions between bands is already over 1 at 0.3 eV, the lowest energy that is looked at, so no onset is given. A clear window, in which it stays under 1 just above the plasmon, is looked for only where the plasmon lies under 5 eV.", "At 633 nm, by axis, ε is −0.87 + 27i across c and 2.5 + 23i along c. Depending on the polarisation, it reflects 59% across c and 54% along c, a contrast of 5 points.", "The absorption of a small sphere of it in water has no strong, clear peak between 0.5 and 5 eV, but rises to 53 μm² per μm³ by 5 eV. The sphere's plasmon needs ε₁ near −3.5 and a small ε₂.", "From 1.51 eV to 2.64 eV, ε₁ is negative for one polarisation and positive for another, and that is the widest of several such stretches. But to count as hyperbolic it has to be larger in size than ε₂ in both, and no such range is 0.05 eV wide. Within that stretch it comes nearest at 2.36 eV, where ε is −2.8 + 21i across c and 2.9 + 21i along c."]}, "run_times": {"this_property": ["r²SCAN single point with independent-particle optics (5 atoms, 512 k-points, 79 bands, k·p interpolation between the k-points): 43 s on 4 vCPUs (AMD EPYC)."]}}